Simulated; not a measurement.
{"material": "amorphous Ge₃₆Se₃₂Te₃₂", "nominal_atomic_percent": {"Ge": 36.0, "Se": 32.0, "Te": 32.0}, "how_its_cells_were_made": "A learned potential (a NEP) cooled 6 melts of about 100 atoms (starting temperature 1200 K) at 0.7 K/ps, under 0.3 GPa, and another, PET-MAD, annealed them. VASP, in r²SCAN+rVV10 without spin, then relaxed each glass's atoms and volume at 0 K. The melts were cooled under a load, which was chosen to bring six trial glasses near their measured densities. So fast a quench leaves more disorder than a real glass has, and the composition may really crystallise or unmix.", "cell": "Number 1 of 6. One cell's values scatter about the glass's.", "atoms_in_the_cell": {"Ge": 36, "Se": 32, "Te": 32}, "structure": {"method": "A learned potential's quench, last relaxed in r²SCAN+rVV10 by our DFT code.", "cubic_cell_side_angstrom": 14.767, "positions_angstrom": {"Ge": [[12.89, 4.69, 4.43], [14.48, 11.13, 1.95], [10.87, 8.61, 0.12], [12.35, 4.73, 8.09], [12.86, 4.0, 14.22], [0.08, 1.47, 11.89], [6.93, 6.93, 10.48], [6.06, 1.66, 5.88], [3.79, 12.66, 0.17], [2.25, 0.99, 5.82], [0.29, 7.04, 13.69], [6.89, 5.21, 7.06], [0.83, 7.51, 6.8], [7.17, 7.96, 14.32], [12.81, 4.87, 11.93], [8.36, 0.2, 12.34], [2.81, 3.34, 5.36], [11.5, 11.82, 2.3], [13.22, 1.64, 6.52], [8.53, 5.6, 1.18], [4.15, 9.44, 8.49], [2.64, 9.38, 1.23], [9.96, 2.86, 12.58], [2.55, 0.38, 1.91], [1.67, 11.07, 9.62], [9.66, 1.94, 5.76], [5.1, 0.15, 11.79], [3.87, 6.54, 13.97], [9.54, 10.72, 12.36], [5.42, 4.88, 1.77], [8.23, 10.32, 7.74], [12.51, 8.38, 6.14], [4.62, 5.91, 7.65], [9.39, 11.7, 5.17], [9.19, 4.36, 4.25], [7.15, 11.94, 12.4]], "Se": [[10.7, 0.63, 12.08], [4.66, 10.68, 1.13], [8.3, 6.41, 8.49], [7.56, 3.53, 1.74], [4.28, 8.07, 6.56], [7.32, 13.74, 10.57], [2.56, 8.88, 10.16], [2.65, 4.56, 7.4], [8.63, 6.2, 13.63], [3.32, 11.61, 7.96], [13.29, 12.44, 3.7], [6.79, 7.26, 1.81], [1.48, 14.55, 3.92], [10.62, 4.55, 11.03], [2.06, 5.92, 12.57], [7.79, 13.61, 14.15], [11.63, 9.46, 2.29], [10.29, 5.99, 2.65], [13.29, 7.21, 12.08], [5.0, 3.28, 4.52], [4.78, 14.53, 1.26], [10.59, 3.51, 0.03], [7.33, 5.89, 4.86], [14.18, 3.87, 6.49], [14.24, 10.99, 8.77], [7.61, 2.46, 12.47], [5.22, 4.66, 14.06], [8.56, 9.91, 14.66], [3.1, 7.06, 1.43], [9.35, 12.58, 2.96], [4.62, 6.09, 9.98], [5.19, 8.37, 13.06]], "Te": [[11.96, 12.9, 14.72], [3.56, 0.91, 9.75], [14.56, 3.68, 10.45], [1.31, 4.15, 3.37], [13.91, 1.66, 14.31], [1.25, 12.67, 11.66], [2.64, 1.66, 12.34], [14.27, 7.11, 4.41], [2.69, 2.91, 1.35], [4.4, 14.63, 6.75], [13.76, 14.07, 10.82], [8.86, 9.15, 5.46], [11.74, 1.63, 8.71], [9.8, 8.48, 10.98], [13.92, 5.83, 0.97], [7.13, 2.78, 7.96], [4.33, 12.35, 12.38], [9.83, 14.56, 7.83], [1.7, 10.26, 3.47], [7.79, 0.58, 4.3], [7.4, 12.58, 6.6], [10.89, 5.73, 6.0], [12.13, 10.56, 13.31], [11.45, 12.61, 6.61], [0.01, 10.16, 6.39], [13.44, 7.22, 8.49], [1.24, 13.33, 0.42], [1.06, 9.55, 13.9], [11.89, 1.2, 4.36], [10.53, 10.4, 9.04], [6.51, 9.66, 9.69], [0.43, 0.25, 7.5]]}}, "density": {"method": "The volume that VASP's r²SCAN+rVV10 gave after the learned potential's quench.", "known_error": "It was about 4% under the measured density in 32 chalcogenide glasses and films.", "g_per_cm3": 4.76}, "thermal_conductivity": {"method": "Calculated by the harmonic theory of Allen and Feldman, in r²SCAN+rVV10 without spin, by our plane-wave PAW DFT code. That relaxed the cell's atoms again at its volume, to 0.003 eV/Å, and found its force constants by perturbation theory, at 300 eV and Γ. They were interpolated to 4×4×4 wavevectors, with the long-ranged forces of the Born charges. A mode's diffusivity sums its couplings to the others by the heat flux, and we gave that sum's delta function a Gaussian's standard deviation of 0.35 meV, which is four spacings of the lower half of the modes. The modes have Bose–Einstein statistics, and the structure is frozen at every temperature. Anharmonicity, the long free paths of sound waves, any electrons' heat and a film's interfaces are left out.", "known_error": "It usually reads low, and it failed its check on changes. For about 35 chalcogenide glasses and films at room temperature, it gave a median of about 0.75 of the measured value, and 0.6 to 1.15 for eight in ten. Most bulk selenides read about 0.7, as did Ge₂Sb₂Te₅, the best-measured film, while one laboratory's films and two Te-rich glasses mostly read high. It followed the changes among bulk Ge–Ga–Se glasses, but among like tellurides it did worse than assuming none. Other temperatures are unchecked, and many such glasses soften or crystallise below 600 K.", "at_300_k_w_per_m_k": 0.134, "along_x_y_and_z_at_300_k_w_per_m_k": [0.161, 0.129, 0.113], "by_temperature_w_per_m_k": {"100 K": 0.124, "150 K": 0.13, "200 K": 0.132, "250 K": 0.134, "300 K": 0.134, "400 K": 0.135, "500 K": 0.135, "600 K": 0.136}}, "dielectric_response": {"method": "Perturbation theory in r²SCAN+rVV10 by our DFT code, on one shifted k-point, with the ions' part from the harmonic modes at Γ. One soft mode can dominate that part in a cell.", "known_error": "These weren't checked against measurements, and defect levels in a quenched cell's gap can inflate them. In 99 chalcogenide cells the electronic constant was a median 6% above that of a method in VASP, and the static one 9%.", "electronic_dielectric_constant": 10.1, "static_dielectric_constant": 18.3, "mean_born_charges_e": {"Ge": 2.21, "Se": -1.62, "Te": -0.87}}, "run_times": ["r²SCAN+rVV10 relaxation, perturbation theory with a field and Allen–Feldman sums in our DFT code (100 atoms): 1,167 s on 16 vCPUs (AMD EPYC)."]}